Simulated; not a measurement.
{"formula": "Cd(NH3)2F2", "space_group": "C2/m", "property": "relaxed structure and formation energy", "method": {"name": "r²SCAN+rVV10", "program": "dft", "known_error": "On molecular and organic crystals with hydrogen in our tests, none with a Hubbard U, it put 14 formation energies 0.1 eV per atom below their measured enthalpies, and made volumes 5% too small, on average. Its competing phases and elements may have used any of our builds. Put on one zero, their energies agreed within 0.13 meV per atom in nine of ten, but about one magnetic run in fifty ended in another state."}, "notes": ["A learned potential took the relaxation's first steps, and DFT finished it. No distortion of lower symmetry was looked for, except any that an order of spins or orbitals brings, so the crystal may be unstable against one.", "The hull is built from a list of measured and predicted phases of these elements, in the same method. Most of those were relaxed by a learned potential and then loosely by DFT, which in a few left the potential's cell as it was.", "The formation energy leaves out zero-point energy, which matters with so much hydrogen, and in our tests those of compounds rich in N–H bonds lay 0.06 to 0.19 eV per atom below their measured enthalpies.", "A label such as H1 counts that element's sites, in the structure's order.", "The formation energy is relative to hcp Cd, N₂ molecules, H₂ molecules and F₂ molecules.", "Our list of phases has no other structure of this formula, so none was compared.", "The gap in r²SCAN+rVV10 is typically 20 to 30% too narrow, by our tests."], "structure": {"cell": {"a": 7.749, "b": 6.972, "c": 3.497, "beta": 97.49}, "sites": [["Cd", "2a", 0, 0, 0], ["N", "4i", 0.2926, 0, 0.0618], ["H", "4i", 0.3333, 0, 0.7976], ["H", "8j", 0.1505, 0.3828, 0.7956], ["F", "4h", 0, 0.2174, 0.5]], "relaxed_in": "r²SCAN+rVV10", "before_relaxation": {"source": "a guess, made by putting other elements into another crystal's structure, and relaxing or resizing it with learned potentials", "space_group": "C2/m", "cell": {"a": 7.82, "b": 7.046, "c": 3.55, "beta": 98.01}, "sites": [["Cd", "2a", 0, 0, 0], ["N", "4i", 0.2922, 0, 0.0895], ["H", "4i", 0.3369, 0, 0.8348], ["H", "8j", 0.1528, 0.3839, 0.767], ["F", "4h", 0, 0.2125, 0.5]]}}, "values": {"formation_energy_eV_per_atom": -0.995, "energy_above_hull_meV_per_atom": 0, "cohesive_energy_eV_per_atom": 3.42, "band_gap_eV": 4.03, "gap_is_direct": false, "least_direct_gap_eV": 4.28, "density_g_per_cm3": 3.27, "volume_Å3_per_atom": 8.52, "magnetic_order": "none", "dimensions_of_bonding": 1, "is_polar": false, "nearest_neighbours_Å": {"N–H": 1.01, "H–F": 1.86, "Cd–N": 2.25}, "neighbours": {"Cd": "2 N at 2.25 Å and 4 F at 2.31 Å [CdN₂F₄ octahedron, angles 82 to 98°]", "N": "3 H (1 at 1.01 and 2 at 1.03 Å) and 1 Cd at 2.25 Å", "H1": "1 N at 1.01 Å, facing 1 N at 2.55 Å (N–H···N 155°)", "H2": "1 N at 1.03 Å, facing 1 F at 1.86 Å (N–H···F 165°)", "F": "2 H at 1.86 Å (bonded to other atoms) and 2 Cd at 2.31 Å (Cd–F–Cd 98°)"}, "shortest_distances_of_other_pairs_Å": {"Cd–Cd": 3.5}, "lowest_mixture_of_other_formulas": [{"formula": "NH4F", "space_group": "P-43m", "share_of_atoms": 0.818, "formation_energy_eV_per_atom": -0.962, "structure_is_from": "our own calculations"}, {"formula": "CdF2", "space_group": "Fm-3m", "share_of_atoms": 0.068, "formation_energy_eV_per_atom": -2.529, "structure_is_from": "the Materials Project"}, {"formula": "Cd", "share_of_atoms": 0.068}, {"formula": "N2", "space_group": "P4_2/mnm", "share_of_atoms": 0.045, "formation_energy_eV_per_atom": -0.047, "structure_is_from": "the Materials Project"}], "energy_above_that_mixture_meV_per_atom": -33}, "notes_on_the_results": {"notes": ["Through its 2 N and 4 F, Cd shares edges with 2 Cd.", "The strongest bonds, judged by their lengths, form chains, and the shortest contact between those is H–F at 1.86 Å. Between atoms other than H it is N–F at 2.86 Å.", "The NH₄F in the mixture lies 11 meV per atom below a measured form, which is in space group P6_3mc (COD 2107259).", "No moments survive from a start with parallel spins.", "The band gap is indirect, from a point near k = (0.64, 0.01, −0.4) to Γ. The least direct gap lies at Γ. Here k is in the reciprocal axes of the conventional cell."]}, "run_times": {"relaxation_and_ground_state": ["The learned potential PET-MAD, first guess at the structure, which DFT may not use (11 atoms): 10 s on 4 vCPUs (AMD EPYC).", "r²SCAN+rVV10 single point (11 atoms, 120 k-points, spin-polarised): 16 s on 4 vCPUs (Intel Xeon).", "r²SCAN+rVV10 relaxation, 2 runs (11 atoms): 7 s (448 k-points, 2 steps) and 23 s (120 k-points, 11 steps) on 16 vCPUs (Intel Xeon).", "r²SCAN+rVV10 single point with band energies (11 atoms, 120 k-points, bands at 186 k-points): 8 s on 16 vCPUs (Intel Xeon).", "r²SCAN+rVV10 single point with band energies, 2 runs (11 atoms, 120 k-points): 7 s (bands at 20 k-points) and 10 s (bands at 15 k-points) on 4 vCPUs (Intel Xeon).", "Together these used 13 vCPU-minutes."]}}